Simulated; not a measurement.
{"formula": "Cr2AlC", "space_group": "P6_3/mmc", "property": "sound speeds, the Debye temperature, and rough estimates of the thermal conductivity", "method": {"name": "Christoffel's equation for sound, starting from the crystal as relaxed in RPBE", "program": "dft", "run_in": "RPBE", "by_quantity": ["Debye temperature, longitudinal speed of sound, transverse speed of sound: RPBE, from the elastic constants"], "in_general": "The elastic constants, from strained cells in the ground state's own method, give the speeds and the Debye temperature. Cahill's model gives the conductivity of a glass, and Slack's formula a rough one for the crystal, with no scattering calculated and the anharmonicity guessed from Poisson's ratio. In our test on 51 measured crystals, with r²SCAN's elastic constants, Slack's was typically off by a factor of 2.6, either way. The ground state's own program gives the stresses. Our own scripts fit the elastic constants to them, and apply the published formulas."}, "values": {"longitudinal_sound_speed_of_a_polycrystal_in_km/s": 7.97, "shear_sound_speed_of_a_polycrystal_in_km/s": 4.9, "Debye_mean_of_the_sound_speeds_in_km/s": 5.41, "highest_sound_speed_in_any_direction_in_km/s": 8.07, "lowest_sound_speed_in_any_direction_in_km/s": 4.83, "acoustic_impedance_of_a_polycrystal_in_MRayl": 41.4, "Debye_temperature_from_the_elastic_constants_in_K": 715, "least_lattice_thermal_conductivity_at_300_K_by_Cahill's_model_in_W/(m_K)": 1.45, "lattice_thermal_conductivity_at_300_K_by_Slack's_formula_in_W/(m_K)": null}, "structure": {"cell": {"a": 2.869, "c": 12.818}, "sites": [["Cr", "4f", "1/3", "2/3", 0.5843], ["Al", "2c", "1/3", "2/3", 0.25], ["C", "2a", 0, 0, 0]], "relaxed_in": "RPBE", "starting_structure": "a calculated one from the Materials Project"}, "notes_on_the_results": {"notes": ["Sound, from the elastic constants by the DFT code's RPBE: in a polycrystal 7.97 km/s lengthwise and 4.90 in shear, from a bulk modulus of 164 GPa, a shear modulus of 125 GPa and a density of 5.20 g/cm³. Its acoustic impedance is 41.4 MRayl.", "The three waves' speeds in km/s are 7.93, 5.03 and 4.83 along a; 8.07, 4.83 and 4.83 along c. Over all directions they range from 4.83 to 8.07.", "Debye temperature: 715 K, from a mean speed of 5.41 km/s, which is over the single crystal's directions and weights the slowest waves most.", "Cahill's model gives 1.45 W/(m K) at 300 K for the conductivity that its lattice would have as a glass, which is roughly the least that it could have.", "In RPBE it is a metal, whose electrons carry and scatter heat, so Slack's estimate is left out."]}, "run_times": {"this_calculation": ["RPBE relaxation in a fixed cell for the elastic constants, 7 runs (16 atoms, 2,016 k-points, spin-polarised): from 63 s (3 steps) to 4.7 min (4 steps) on 16 vCPUs (AMD EPYC), summing to 20 min."]}}